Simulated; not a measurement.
{"formula": "HfAg5", "space_group": "C2/m", "property": "electric field gradients and quadrupole couplings", "method": {"name": "r²SCAN", "program": "dft", "known_error": "In our tests on 74 crystals, 83 quadrupole couplings of various elements lay typically 10% from the measured ones, and within 25% four times in five, though small ones can be far off."}, "notes": ["The gradients are for atoms at rest. Vzz is the tensor's principal value of largest size. A coupling is the size of eQVzz/h, for the isotope's tabulated quadrupole moment Q (Stone, IAEA, INDC(NDS)-0833, 2021). A site's number counts its element's sites in the structure's order.", "Spin–orbit coupling is left out, which can move the gradients at and beside Hf. In our tests it moved some heavy elements' by next to nothing, and Bi's in Bi₂Se₃ by over half."], "caution": "Some of these results are doubtful; see the notes after them.", "values": {"sites": {"Hf": {"Vzz_1e21_V_per_m2": 11.2, "asymmetry": 0.85, "Vzz_axis": "at 43° to its shortest bond (to Ag)", "isotope": "177Hf", "quadrupole_coupling_size_MHz": 916, "highest_NQR_line_MHz": 181}, "Ag1": {"Vzz_1e21_V_per_m2": -2.41, "asymmetry": 0.45}, "Ag2": {"Vzz_1e21_V_per_m2": 3.08, "asymmetry": 0.73}, "Ag3": {"Vzz_1e21_V_per_m2": -2.73, "asymmetry": 0.39}}}, "structure": {"cell": {"a": 9.431, "b": 3.822, "c": 6.271, "beta": 107.99}, "sites": [["Hf", "2a", 0, 0, 0], ["Ag", "2c", 0, 0, 0.5], ["Ag", "4i", 0.3303, 0, 0.167], ["Ag", "4i", 0.3369, 0, 0.6642]], "relaxed_in": "r²SCAN", "starting_structure": "a calculated one from the Alexandria database"}, "ground_state": {"method": "r²SCAN", "program": "dft", "energy_above_hull_meV_per_atom": 107, "magnetic_order": "none"}, "notes_on_the_results": {"notes": ["At Ag1, Ag2 and Ag3, a coarser mesh of k-points may change the gradient by up to a quarter, or by 0.04 × 10²¹ V/m² where it is small.", "Where the asymmetry is near 1, Vzz's sign and axis say little."]}, "run_times": {"this_property": ["r²SCAN single point with electric field gradients, 2 runs (6 atoms): 19 s (1,944 k-points) and 38 s (4,032 k-points) on 16 vCPUs (AMD EPYC)."]}}